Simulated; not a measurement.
{"film": "amorphous In–Ga oxide (In:Ga = 3:1)", "defect": "an oxygen vacancy", "method": "Plane-wave PAW DFT in VASP 6.6.1, with the potentials In_d, Ga_d_GW, Zn, O and H, at 450 eV, in a periodic amorphous cell of about 72 metal atoms, made self-consistent at the one k-point (¼, ¼, ¼). Each run begins with a rough one in PBEsol, which in a charged cell gives a BRMIX warning, as it starts from neutral atoms. Every run is a single point at a structure that r²SCAN relaxed in our DFT code, in a cell that a learned potential had quenched. A defect's structure is a minimum from a search about one site. It needn't be the lowest there, nor its charge the stable one. The cell has one defect for about 100 O, and a uniform background cancels any charge. Its O are matched to the perfect film's by the least movement, which also names any vacant site, and a distance from the defect is from the nearest of that site and its H. The O K edge is the absorption of X-rays by one O's 1s electron, in the dipole approximation, as the mean of three polarisations. The cell is made self-consistent, without spin, with a whole 1s electron or half of one taken from that O and from the cell, in the meta-GGA r²SCAN or LAK. With that density held, the empty levels are found at four special k-points. A line's energy is its level, plus the cost in total energy of the whole hole in the same functional, plus one constant for each method, which puts crystalline ZnO's highest peak at 537.6 eV, the median of seven published spectra, which span 1.1 eV. Lines are Gaussians, 1 eV wide at half height, and there are no vibrations or excitations of a second electron. Everything is for 528 to 548 eV. The edge is where the cross-section first reaches 0.25 Mb, the mean energy is weighted by it, and a peak is a maximum that stands out by 3% of the highest. An initial-state shift is the depth of r²SCAN's 1s level with no hole, less the mean in the perfect cell. For that, the levels of the half of the atoms that lie furthest from the defect are aligned with the perfect cell's. The O is the hydroxyl's, or at a vacancy the one within 4 Å whose level the vacancy changes most, up or down. It's compared with the O at the same site of the perfect film. A film's spectrum would be the mean over all its O. In, Ga and Zn count as bonded to O within 2.65, 2.35 and 2.5 Å, and to H within 2.45, 2.2 and 2.25, and H to O within 1.3.", "film's_making": "The film is modelled by 8 cubic, periodic and stoichiometric cells of 180 atoms, with no surface and no hydrogen of their own. A learned potential cooled each from a melt, at 10 K/ps from 1,900 to 700 K, at no pressure. r²SCAN relaxed the cells to zero pressure, though a cube keeps a shear stress of about 1 GPa, and aged them: it put a vacancy (neutral, and +2) or a proton at each O, or a hydride beside each metal atom, relaxed, undid that and relaxed again, and kept any form that was over 0.04 eV lower with no O–O or metal–metal bond. A wider search can still find lower ones. A sputtered or ALD film isn't made so, and its structure may differ.", "known_errors": "At three sites in r²SCAN with a whole hole, a 3×3×3 mesh in place of the four k-points changed the cross-section by 1% on average, and moved the edge and peaks by at most 0.1 eV, though a faint peak can come or go. No larger cell was tried, and no second code has repeated a spectrum.", "lab_check": "Six measured peaks of crystalline β-Ga₂O₃, In₂O₃ and Mg(OH)₂ were compared with our nearest ones. On the scale that we had fixed beforehand, from the highest peaks of ZnO and MgO, r²SCAN's with a whole hole were 1.0 eV off on average, or 30% of the peaks' spacing, which misses our bar of 15%. That matched different peaks of MgO, so after seeing the spectra we set the scale here on ZnO alone. On it the miss is 0.5 eV (15%) with a whole hole in either functional, which is no fresh test. Half a hole does as well on the oxides, but gives no separate first peak in the hydroxide. The heights weren't checked, and we found no measured spectrum of a film like these or of a defect.", "series": "O K edges: oxygen vacancies in amorphous In–Ga oxide (In:Ga = 3:1)", "cell": {"name": "cell 1, site 98", "atoms_with_no_defect": "In54 Ga18 O108", "side_Å": 13.27, "film's_density_g/cm³": 6.51}, "charge": "0", "metals_about_the_vacant_site_in_the_perfect_film": "In2Ga", "atoms_within_4_Å_of_the_defect_or_described_below,_by_their_numbers_in_this_cell,_xyz_in_Å": "the vacant site: 0.00 0.00 0.00; Ga 64: -1.08 0.98 0.71; In 21: 1.07 -1.65 0.48; In 29: 0.74 0.76 -1.96; O 170: 1.37 -1.94 -1.54; O 108: 0.39 2.65 -0.95; O 128: -0.23 1.94 2.07; O 88: 2.35 -0.41 1.55; O 102: -2.43 -0.10 1.67; Ga 66: 1.28 0.90 2.51; O 169: -1.25 0.51 -2.66; O 145: -2.33 2.12 -0.05; O 178: -0.27 -2.86 1.53; O 113: 2.84 0.49 -1.56; O 177: 0.35 -0.53 3.39; In 52: -1.40 -1.53 2.84; O 79: 2.59 2.15 1.41; In 20: -3.07 1.35 -1.95; In 36: 3.85 0.60 0.46", "about_this_form": ["In r²SCAN this form's highest filled level lies 0.3 to 0.7 eV under the conduction edge. "], "O": "atom 170", "is": "the most changed O within 4 Å", "neighbours_(and_how_many_O_each_metal_has)": "In at 2.07 Å (4 O), In at 2.15 Å (6 O), In at 2.20 Å (6 O)", "from_the_defect_Å": 2.83, "in_the_perfect_film": "In at 2.05 Å (5 O), In at 2.11 Å (6 O), In at 2.15 Å (6 O)", "moved_from_there_Å": 0.15, "initial-state_shift_in_r²SCAN_eV": 0.23, "of_which_the_change_from_the_perfect_film_eV": 0.28, "absorption_in_the_perfect_film": {"cross-section_in_Mb_at_every_0.5_eV_from_528_eV": {"r²SCAN, whole hole": "0.00 0.00 0.00 0.00 0.01 0.04 0.10 0.22 0.46 0.84 1.23 1.39 1.10 0.69 0.49 0.50 0.54 0.56 0.58 0.54 0.46 0.44 0.50 0.54 0.51 0.44 0.41 0.40 0.39 0.40 0.42 0.44 0.43 0.39 0.35 0.33 0.35 0.36 0.38 0.42 0.45", "r²SCAN, half a hole": "0.00 0.00 0.00 0.01 0.03 0.07 0.14 0.26 0.46 0.75 1.16 1.48 1.36 0.92 0.68 0.65 0.66 0.72 0.73 0.63 0.55 0.58 0.66 0.65 0.57 0.52 0.50 0.48 0.48 0.49 0.51 0.51 0.48 0.42 0.37 0.38 0.39 0.40 0.43 0.47 0.51", "LAK, whole hole": "0.00 0.00 0.00 0.00 0.01 0.04 0.11 0.23 0.50 0.90 1.24 1.34 1.04 0.68 0.51 0.50 0.52 0.54 0.52 0.47 0.41 0.41 0.47 0.51 0.50 0.44 0.41 0.40 0.38 0.40 0.42 0.44 0.42 0.38 0.33 0.32 0.34 0.36 0.38 0.42 0.45"}, "peaks_in_eV_(and_Mb)": {"r²SCAN, whole hole": "533.4 (1.40), 537.0 (0.58), 539.5 (0.54), 543.6 (0.44)", "r²SCAN, half a hole": "533.6 (1.49), 536.8 (0.74), 539.2 (0.67)", "LAK, whole hole": "533.3 (1.35), 536.6 (0.54), 539.6 (0.51), 543.6 (0.44)"}, "edge_eV": {"r²SCAN, whole hole": 531.59, "r²SCAN, half a hole": 531.47, "LAK, whole hole": 531.55}, "mean_energy_eV": {"r²SCAN, whole hole": 538.29, "r²SCAN, half a hole": 538.33, "LAK, whole hole": 538.26}}, "absorption_with_the_defect": {"cross-section_in_Mb_at_every_0.5_eV_from_528_eV": {"r²SCAN, whole hole": "0.00 0.00 0.00 0.00 0.02 0.08 0.23 0.48 0.76 1.04 1.09 1.00 0.82 0.65 0.56 0.55 0.53 0.52 0.54 0.51 0.43 0.40 0.44 0.48 0.45 0.39 0.38 0.39 0.39 0.39 0.41 0.44 0.45 0.44 0.40 0.36 0.35 0.34 0.34 0.38 0.43", "r²SCAN, half a hole": "0.00 0.00 0.00 0.02 0.07 0.18 0.36 0.57 0.80 1.05 1.19 1.19 1.05 0.82 0.74 0.68 0.64 0.68 0.70 0.60 0.51 0.53 0.58 0.55 0.49 0.47 0.46 0.45 0.45 0.47 0.49 0.51 0.52 0.47 0.42 0.41 0.38 0.37 0.39 0.44 0.49", "LAK, whole hole": "0.00 0.00 0.00 0.00 0.02 0.09 0.25 0.49 0.79 1.06 1.09 0.97 0.80 0.63 0.54 0.55 0.53 0.50 0.49 0.44 0.38 0.37 0.42 0.45 0.43 0.39 0.39 0.39 0.38 0.39 0.41 0.45 0.46 0.43 0.38 0.35 0.35 0.34 0.34 0.38 0.43"}, "peaks_in_eV_(and_Mb)": {"r²SCAN, whole hole": "532.8 (1.10), 539.5 (0.48), 543.9 (0.45)", "r²SCAN, half a hole": "533.2 (1.20), 536.8 (0.71), 539.1 (0.58), 543.8 (0.52)", "LAK, whole hole": "532.8 (1.10), 539.6 (0.45), 543.8 (0.46)"}, "edge_eV": {"r²SCAN, whole hole": 531.04, "r²SCAN, half a hole": 530.72, "LAK, whole hole": 531.01}, "mean_energy_eV": {"r²SCAN, whole hole": 538.14, "r²SCAN, half a hole": 538.01, "LAK, whole hole": 538.11}}, "change_from_the_perfect_film_eV": {"edge": {"r²SCAN, whole hole": -0.55, "r²SCAN, half a hole": -0.75, "LAK, whole hole": -0.54}, "mean energy": {"r²SCAN, whole hole": -0.16, "r²SCAN, half a hole": -0.32, "LAK, whole hole": -0.15}}, "run_times": ["r²SCAN ground state, with core levels and field gradients, in VASP, 2 runs (179 to 180 atoms): 640 to 792 s each on 16 vCPUs (AMD EPYC, Intel Xeon).", "r²SCAN single point with a core hole, and its absorption at that density, in VASP, 2 runs (179 to 180 atoms): 2,289 to 2,746 s each on 16 vCPUs (AMD EPYC, Intel Xeon).", "r²SCAN single point with half a core hole, and its absorption at that density, in VASP, 2 runs (179 to 180 atoms): 2,212 to 2,396 s each on 16 vCPUs (Intel Xeon).", "LAK single point with a core hole, and its absorption at that density, in VASP, 2 runs (179 to 180 atoms): 2,320 to 2,369 s each on 16 vCPUs (Intel Xeon).", "LAK ground state, with core levels and field gradients, in VASP, 2 runs (179 to 180 atoms): 821 to 1,201 s each on 16 vCPUs (AMD EPYC, Intel Xeon)."]}